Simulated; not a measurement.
{"material": "amorphous SiO₂/largely crystalline HfO₂ with an oxide layer of 75% Ba and 25% Ta", "family": "dipole layers between amorphous silica and largely crystalline hafnia", "design": {"dopant": "Ta", "codopant": "Ba", "share": 75}, "added_cations_1e14_per_cm2": {"Ba": 5.44, "Ta": 1.81}, "method": "Learned potentials made this structure. NEP89 quenched the two films, and PET-MAD relaxed them, and then, with every mass set to 25 u, melted the middle of the stack at 5000 K, held it at 3200 K for 4.5 ps, cooled it to 1400 K in 9 ps and then to 100 K, and relaxed it. r²SCAN at 500 eV (PAW, Γ point, dipole correction) then relaxed it for up to 12 steps, towards 0.12 eV/Å. Atoms tagged 0 stayed where the potentials put them, and those tagged 2 moved as one body. The undoped stacks' and crystalline oxides' values were calculated beforehand in the DFT code, with the same PAW files. A threshold shift is the vacuum step of a blank, which is the same stack with a layer of HfO₂, less this stack's.", "check_against_measurements": "This method missed its check: for six elements, differences between mean shifts were 0.32 V off, where 0.25 was allowed and predicting no change gives 0.44. That supports a large change's direction, and not its size. The other quantities are unchecked. No measured shift was compared for Ba.", "limits": "There is no silicon channel, gate metal or fixed charge, and the layer was put at the interface by hand. The potentials have no explicit long-range electrostatics. PET-MAD's energies favour large dipoles more than r²SCAN's do, so it probably exaggerates differences between layers. The slab's free faces can set its gap. The melt's height is fixed by an assumed volume for each oxide, which the added thickness mostly repeats.", "note": "This is one small glass. Its step scatters from glass to glass by 0.6 to 1.2 V, depending on the layer, so only the mean of many is a prediction. A state's shares are as the DFT code divides it among the atoms, and another division would give other shares.", "zero_of_the_shifts": "The blank only adds HfO₂ to HfO₂, which should shift nothing, yet its vacuum step lies 0.26 ± 0.05 V from that of the stack with no layer, for an unknown cause. So the zero of these shifts is unsure by about that much, and those from the blank were mostly more negative than the measured ones.", "threshold_shift_of_all_cells_V": {"mean": -1.09, "standard_error": 0.079, "cells": 127, "mean_from_the_stack_with_no_layer": -0.825}, "r2SCAN": {"vacuum_step_hafnia_less_silica_eV": -0.16, "slab_gap_eV": 3.838, "highest_filled_state_shares": {"O": 0.93, "Si": 0.01, "Hf": 0.02, "Ba": 0.03, "Ta": 0.0}, "lowest_empty_state_shares": {"O": 0.43, "Si": 0.06, "Hf": 0.0, "Ba": 0.01, "Ta": 0.5}, "threshold_shift_V": -0.388, "largest_force_left_eV_per_angstrom": 0.053, "dopants": {"Ba": {"effective_coordination_number": 5.61, "oxygen_bond_angstrom": 2.717, "share_of_its_oxygens_on_Si": 0.46, "share_of_its_oxygens_on_Hf": 0.42}, "Ta": {"effective_coordination_number": 4.09, "oxygen_bond_angstrom": 1.884, "share_of_its_oxygens_on_Si": 0.33, "share_of_its_oxygens_on_Hf": 0.33}}, "Si_O_Si_bridges": 43, "oxygens_on_one_Si": 10, "O_O_bonds": 0}, "structure_from_the_learned_potentials": {"cell_angstrom": [10.5, 10.5, 30.0], "elements": "O O Si Si O O O O O Si O O O Si Si Si O O Si O Si O O Si O Si O Si O O O O O O O Si Si O Si O Si Si Si O O O Si Si O Si O O O O Si O O Si O O O O O O Si O O O O O Si O Hf O O O O Hf Hf Hf O O O O O Hf O Hf O Hf O O O O Hf Hf O O Hf O O O Hf Hf Hf O O O O Hf O O Hf O O Hf Hf O O O O O O O O Hf O Hf O O O O Hf O O O Hf Hf O Hf O O Hf O Ba O Ba Ta O Ba Ba O O O O O Ta O O O O Ba Ba", "tags": "0101110001010011111010110011101101100000001000010100000110111011010100112212122211112121211122221212111212221122211211221221111211121221222112121111111111111111111", "positions_angstrom": [[4.548, 9.423, 6.395], [9.849, 3.525, 9.446], [1.286, 8.733, 9.004], [0.285, 2.267, 9.851], [5.931, 9.461, 15.444], [3.517, 1.303, 11.078], [8.358, 1.677, 8.565], [8.595, 7.397, 7.859], [8.01, 4.345, 7.67], [5.216, 6.543, 10.178], [7.079, 8.586, 5.906], [1.422, 2.66, 10.844], [4.397, 6.359, 8.782], [4.321, 5.8, 7.286], [5.382, 7.857, 12.146], [4.57, 9.508, 14.572], [9.03, 8.95, 9.958], [5.921, 4.445, 12.805], [9.555, 6.174, 12.048], [0.946, 1.65, 8.547], [9.36, 7.455, 9.327], [2.76, 8.645, 8.317], [5.862, 1.181, 9.765], [6.154, 3.987, 11.267], [8.089, 6.135, 5.679], [7.242, 4.876, 6.326], [9.122, 10.271, 12.254], [4.428, 1.966, 9.91], [4.906, 9.206, 12.871], [6.336, 0.711, 5.423], [6.024, 7.945, 10.598], [4.236, 6.771, 11.541], [6.229, 2.314, 7.463], [6.372, 7.078, 13.195], [9.992, 2.75, 12.88], [0.662, 1.818, 6.936], [0.393, 9.435, 6.329], [3.767, 2.085, 8.397], [6.037, 2.273, 5.865], [2.039, 2.406, 6.361], [8.977, 3.139, 8.134], [6.831, 1.205, 8.463], [2.223, 1.789, 11.996], [0.237, 0.528, 6.03], [6.647, 10.227, 7.842], [4.456, 2.57, 5.724], [3.451, 2.866, 6.98], [9.916, 9.972, 10.839], [1.895, 8.942, 5.888], [0.683, 3.914, 13.2], [9.952, 2.892, 6.852], [6.951, 3.549, 5.354], [3.434, 4.455, 7.262], [9.718, 8.455, 5.736], [8.378, 7.651, 6.271], [4.826, 3.395, 10.556], [2.152, 3.098, 13.056], [3.227, 8.516, 6.743], [9.898, 7.564, 12.75], [9.828, 1.103, 10.503], [3.853, 0.444, 14.732], [3.613, 6.975, 6.415], [7.399, 2.902, 11.311], [6.314, 5.351, 10.372], [6.135, 9.835, 6.345], [9.04, 6.358, 10.476], [0.512, 7.299, 9.181], [0.353, 5.14, 12.168], [0.296, 9.447, 7.942], [5.799, 5.492, 6.719], [6.894, 5.53, 13.562], [0.997, 9.511, 10.456], [1.486, 0.136, 23.117], [5.32, 8.891, 22.638], [9.21, 0.145, 20.855], [0.117, 0.14, 24.59], [1.219, 7.097, 21.01], [9.323, 1.886, 24.217], [1.485, 7.136, 23.116], [9.323, 8.885, 24.22], [7.822, 7.274, 17.198], [3.925, 1.56, 18.741], [3.998, 0.079, 20.763], [9.036, 5.175, 18.874], [5.366, 7.139, 24.596], [7.715, 7.008, 19.088], [8.177, 0.136, 24.645], [5.102, 5.386, 20.474], [2.598, 1.886, 22.833], [10.438, 5.34, 20.468], [4.012, 3.6, 20.368], [3.77, 8.77, 18.937], [0.118, 7.139, 24.59], [8.177, 3.637, 24.644], [4.07, 8.885, 24.221], [6.734, 7.137, 23.122], [9.212, 3.654, 20.906], [0.07, 5.392, 22.632], [2.585, 0.115, 19.194], [7.846, 1.887, 22.834], [6.517, 5.278, 18.986], [3.107, 3.396, 16.968], [7.826, 3.604, 19.49], [1.485, 3.637, 23.116], [5.162, 8.859, 20.508], [8.177, 7.136, 24.646], [5.366, 0.138, 24.594], [7.846, 5.388, 22.833], [3.95, 7.116, 20.897], [5.085, 1.82, 20.443], [7.848, 8.886, 22.834], [5.366, 3.638, 24.596], [4.069, 5.386, 24.222], [1.206, 3.677, 20.969], [6.697, 8.954, 19.118], [4.07, 1.885, 24.223], [7.845, 0.225, 19.405], [6.458, 7.084, 20.912], [0.071, 8.891, 22.633], [5.32, 5.391, 22.638], [3.851, 5.66, 18.79], [0.117, 3.638, 24.588], [2.925, 3.637, 24.644], [9.275, 7.233, 20.387], [3.656, 8.207, 14.901], [10.488, 1.963, 20.503], [6.465, 3.608, 20.997], [6.735, 0.136, 23.122], [6.508, 0.199, 20.978], [6.556, 1.887, 18.942], [9.036, 1.964, 18.994], [2.925, 0.136, 24.644], [2.571, 7.108, 19.449], [0.07, 1.891, 22.631], [2.599, 8.887, 22.83], [1.26, 0.128, 20.869], [9.322, 5.386, 24.218], [6.734, 3.637, 23.122], [5.319, 1.892, 22.638], [2.643, 3.656, 18.798], [1.885, 10.359, 17.241], [2.924, 7.136, 24.643], [10.365, 8.934, 20.523], [2.598, 5.387, 22.832], [5.184, 1.848, 16.348], [1.207, 8.692, 19.008], [1.772, 8.51, 13.221], [0.227, 9.419, 17.17], [1.318, 5.388, 18.945], [5.277, 6.921, 16.504], [1.552, 1.754, 15.429], [8.364, 5.388, 12.864], [1.558, 0.566, 12.737], [9.945, 0.069, 15.979], [6.927, 5.342, 15.128], [1.378, 1.974, 19.012], [8.542, 1.732, 12.366], [7.618, 1.413, 13.83], [0.274, 7.91, 16.149], [0.55, 4.245, 14.736], [9.338, 9.458, 18.607], [8.252, 9.118, 14.546], [9.539, 5.591, 16.236]]}, "structure_after_r2SCAN": {"cell_angstrom": [10.5, 10.5, 30.0], "elements": "O O Si Si O O O O O Si O O O Si Si Si O O Si O Si O O Si O Si O Si O O O O O O O Si Si O Si O Si Si Si O O O Si Si O Si O O O O Si O O Si O O O O O O Si O O O O O Si O Hf O O O O Hf Hf Hf O O O O O Hf O Hf O Hf O O O O Hf Hf O O Hf O O O Hf Hf Hf O O O O Hf O O Hf O O Hf Hf O O O O O O O O Hf O Hf O O O O Hf O O O Hf Hf O Hf O O Hf O Ba O Ba Ta O Ba Ba O O O O O Ta O O O O Ba Ba", "tags": "0101110001010011111010110011101101100000001000010100000110111011010100112212122211112121211122221212111212221122211211221221111211121221222112121111111111111111111", "positions_angstrom": [[4.548, 9.423, 6.395], [9.857, 3.519, 9.442], [1.286, 8.733, 9.004], [0.302, 2.268, 9.85], [6.245, 9.685, 15.226], [3.549, 1.21, 11.018], [8.358, 1.677, 8.565], [8.595, 7.397, 7.859], [8.01, 4.345, 7.67], [5.298, 6.531, 10.129], [7.079, 8.586, 5.906], [1.504, 2.641, 10.768], [4.397, 6.359, 8.782], [4.321, 5.8, 7.286], [5.62, 7.907, 12.034], [4.893, 9.709, 14.333], [9.056, 8.956, 9.976], [6.07, 4.494, 12.732], [9.71, 6.2, 11.956], [0.946, 1.65, 8.547], [9.362, 7.467, 9.325], [2.76, 8.645, 8.317], [5.875, 1.17, 9.758], [6.213, 3.966, 11.209], [8.089, 6.135, 5.679], [7.242, 4.876, 6.326], [9.133, 10.317, 12.262], [4.445, 1.947, 9.9], [5.269, 9.33, 12.664], [6.336, 0.711, 5.423], [6.201, 7.888, 10.46], [4.403, 6.84, 11.52], [6.229, 2.314, 7.463], [6.578, 7.105, 13.1], [10.117, 2.828, 12.704], [0.662, 1.818, 6.936], [0.393, 9.435, 6.329], [3.767, 2.085, 8.397], [6.037, 2.273, 5.865], [2.039, 2.406, 6.361], [8.977, 3.139, 8.134], [6.831, 1.205, 8.463], [2.29, 1.754, 11.927], [0.237, 0.528, 6.03], [6.647, 10.227, 7.842], [4.456, 2.57, 5.724], [3.451, 2.866, 6.98], [9.953, 9.967, 10.869], [1.895, 8.942, 5.888], [0.86, 3.928, 13.036], [9.952, 2.892, 6.852], [6.951, 3.549, 5.354], [3.434, 4.455, 7.262], [9.718, 8.455, 5.736], [8.378, 7.651, 6.271], [4.845, 3.351, 10.601], [2.32, 3.106, 12.906], [3.227, 8.516, 6.743], [10.079, 7.622, 12.572], [9.872, 1.09, 10.489], [4.2, 0.658, 14.4], [3.613, 6.975, 6.415], [7.458, 2.89, 11.242], [6.344, 5.287, 10.254], [6.135, 9.835, 6.345], [9.056, 6.332, 10.436], [0.512, 7.299, 9.181], [0.524, 5.181, 12.032], [0.296, 9.447, 7.942], [5.799, 5.492, 6.719], [7.066, 5.556, 13.487], [1.028, 9.518, 10.444], [2.069, 0.161, 22.747], [5.904, 8.915, 22.268], [9.772, 0.173, 20.498], [0.7, 0.164, 24.22], [1.779, 7.133, 20.659], [9.906, 1.91, 23.848], [2.068, 7.161, 22.746], [9.906, 8.909, 23.85], [8.253, 7.408, 16.852], [4.462, 1.637, 18.391], [4.56, 0.122, 20.386], [9.576, 5.243, 18.495], [5.949, 7.164, 24.226], [8.256, 7.064, 18.763], [8.76, 0.16, 24.276], [5.67, 5.42, 20.125], [3.18, 1.911, 22.464], [10.984, 5.38, 20.105], [4.586, 3.641, 20.048], [4.303, 8.797, 18.573], [0.701, 7.164, 24.221], [8.76, 3.661, 24.274], [4.653, 8.909, 23.851], [7.317, 7.161, 22.752], [9.784, 3.688, 20.512], [0.653, 5.416, 22.263], [3.158, 0.175, 18.815], [8.428, 1.911, 22.464], [7.072, 5.33, 18.631], [3.59, 3.516, 16.66], [8.386, 3.639, 19.113], [2.068, 3.661, 22.747], [5.701, 8.905, 20.159], [8.76, 7.16, 24.277], [5.949, 0.163, 24.225], [8.429, 5.412, 22.463], [4.517, 7.16, 20.553], [5.66, 1.867, 20.076], [8.431, 8.91, 22.464], [5.949, 3.663, 24.226], [4.652, 5.41, 23.852], [1.785, 3.695, 20.58], [7.216, 8.994, 18.778], [4.653, 1.91, 23.853], [8.4, 0.258, 19.055], [7.031, 7.121, 20.545], [0.654, 8.915, 22.264], [5.902, 5.416, 22.269], [4.398, 5.69, 18.468], [0.7, 3.662, 24.219], [3.508, 3.662, 24.274], [9.823, 7.248, 20.064], [3.991, 8.411, 14.701], [11.049, 1.984, 20.13], [7.047, 3.639, 20.624], [7.318, 0.16, 22.753], [7.074, 0.244, 20.613], [7.114, 1.934, 18.57], [9.596, 1.979, 18.639], [3.508, 0.16, 24.275], [3.119, 7.137, 19.121], [0.653, 1.916, 22.262], [3.182, 8.911, 22.46], [1.83, 0.14, 20.471], [9.905, 5.411, 23.849], [7.317, 3.661, 22.752], [5.902, 1.916, 22.268], [3.185, 3.716, 18.506], [2.404, 10.329, 16.888], [3.507, 7.16, 24.274], [10.918, 8.953, 20.174], [3.181, 5.411, 22.462], [5.724, 2.091, 15.916], [1.711, 8.646, 18.618], [1.991, 8.528, 13.175], [0.745, 9.4, 16.86], [1.866, 5.437, 18.612], [5.612, 7.151, 16.322], [1.939, 1.905, 15.375], [8.574, 5.426, 12.864], [1.577, 0.574, 12.691], [10.35, 0.136, 15.844], [7.081, 5.325, 15.044], [1.91, 2.0, 18.612], [8.634, 1.792, 12.346], [7.797, 1.66, 13.887], [0.696, 7.983, 15.693], [0.793, 4.244, 14.573], [9.85, 9.41, 18.3], [8.584, 9.113, 14.571], [9.794, 5.664, 15.874]]}, "run_times": ["melt and quench of 2 cells with the learned potential PET-MAD, 64 runs (163 atoms): 2,052 to 5,131 s each on 4 vCPUs (AMD EPYC, Intel Xeon).", "r²SCAN relaxation, 128 runs (163 atoms): 124 to 1,197 s each on 16 vCPUs (AMD EPYC, Intel Xeon).", "HSE06 single point, 4 runs (163 atoms): 412 to 1,347 s each on 16 vCPUs (AMD EPYC, Intel Xeon)."]}